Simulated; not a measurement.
{"formula": "C14H13BrO4", "space_group": "P-1", "property": "band gap", "method": {"name": "HSE06, without phonons or spin–orbit coupling, but for the values that name the coupling", "program": "dft", "known_error": ""}, "notes": ["HSE06's band edges were sought on its k-mesh, at points where the ground state's bands lie at or near their edges, and where its own levels pointed to a narrower gap. So a place that symmetry doesn't fix is usually taken from those bands, and is only rough.", "Coordinates of k are in the reciprocal axes of the conventional cell."], "structure": {"cell": {"a": 7.776, "b": 7.864, "c": 11.927, "alpha": 81.09, "beta": 77.59, "gamma": 61.87}, "sites": [["C", "2i", 0.0243, 0.4111, 0.1373], ["C", "2i", 0.2106, 0.398, 0.1622], ["C", "2i", 0.2094, 0.5029, 0.2557], ["C", "2i", 0.2114, 0.4925, 0.3676], ["C", "2i", 0.2234, 0.5926, 0.142], ["C", "2i", 0.2248, 0.6337, 0.4266], ["C", "2i", 0.2365, 0.5992, 0.5441], ["C", "2i", 0.2282, 0.8026, 0.3701], ["C", "2i", 0.2548, 0.7268, 0.6034], ["C", "2i", 0.2473, 0.9307, 0.4281], ["C", "2i", 0.2614, 0.8904, 0.5443], ["C", "2i", 0.2639, 0.9318, 0.9329], ["C", "2i", 0.3214, 0.3961, 0.8421], ["C", "2i", 0.3923, 0.2123, 0.1347], ["H", "2i", 0.0923, 0.7145, 0.1159], ["H", "2i", 0.148, 0.8921, 0.9317], ["H", "2i", 0.2035, 0.3701, 0.4207], ["H", "2i", 0.2319, 0.4704, 0.5893], ["H", "2i", 0.2147, 0.8364, 0.2798], ["H", "2i", 0.2649, 0.6999, 0.6941], ["H", "2i", 0.2512, 0.0595, 0.383], ["H", "2i", 0.2544, 0.0507, 0.8701], ["H", "2i", 0.2581, 0.9712, 1.0177], ["H", "2i", 0.323, 0.5256, 0.8624], ["H", "2i", 0.3449, 0.2916, 0.9159], ["H", "2i", 0.3632, 0.5856, 0.0968], ["H", "2i", 0.4332, 0.3296, 0.7688], ["O", "2i", 0.0178, 0.3093, 0.0736], ["O", "2i", 0.1349, 0.4432, 0.81], ["O", "2i", 0.3938, 0.056, 0.1483], ["O", "2i", 0.4469, 0.7605, 0.9029], ["Br", "2i", 0.288, 0.0637, 0.6255]], "relaxed_in": "r²SCAN+rVV10", "starting_structure": "a measured one from the Crystallography Open Database"}, "values": {"band_gap_eV": 3.96, "gap_type": "indirect", "valence_top_at": "near k = (−0.24, 0.19, 0.32)", "conduction_bottom_at": "zone-boundary point k = (0.5, 0.5, 0.5)", "least_direct_gap_eV": 4.0, "least_direct_gap_at": "zone-boundary point k = (0.5, 0.5, 0.5)", "band_gap_with_spin_orbit_eV": 3.96}, "ground_state": {"method": "r²SCAN+rVV10", "program": "dft", "energy_above_hull_meV_per_atom": 273, "band_gap_eV": 3.23, "magnetic_order": "none"}, "notes_on_the_results": {"notes": ["Spin–orbit coupling doesn't change the gap in r²SCAN on this structure, and so is taken not to change HSE06's.", "The remaining notes are on the crystal's structure and ground state.", "Its volume ends 7% smaller than in the measured structure from which it began. The calculation leaves out thermal and zero-point expansion."]}, "run_times": {"this_property": ["HSE06 single point with band energies (64 atoms, 12 k-points, bands at 8 k-points): 18 s on 32 vCPUs (AMD EPYC).", "r²SCAN single point, 2 runs (64 atoms): 13 s (18 k-points) and 38 s (75 k-points) on 16 vCPUs (Intel Xeon).", "r²SCAN single point with band energies, 2 runs (64 atoms, 18 k-points): 15 s (bands at 38 k-points) and 53 s (bands at 96 k-points) on 16 vCPUs (Intel Xeon).", "r²SCAN+SOC single point with band energies (64 atoms, 18 k-points, with a search for the band edges over many further k-points): 52 s on 16 vCPUs (Intel Xeon).", "Together these used 55 vCPU-minutes.", "Of these, the runs added for a study of the band edges with spin–orbit coupling (methods run: r²SCAN, r²SCAN+SOC) used 46 vCPU-minutes.", "A calculation may also rest on runs that weren't added for it."]}}